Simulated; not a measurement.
{"material": "AuGa₂ on 6H-SiC(0001)", "family": "contacts to silicon carbide", "design": {"semiconductor": "6H-SiC", "face": "(0001)", "contact": "AuGa2"}, "name": "AuGa₂ on 6H-SiC(0001)", "semiconductor": "6H-SiC", "semiconductor_face": "(0001)", "contact": "AuGa2", "contact_structure": "fluorite type", "contact_space_group": "Fm-3m", "spin": "none, so any magnetic order is left out", "terminating_element": null, "segregated_element": null, "method": "Periodic cells of alternating semiconductor and contact, each with two interfaces and its own orientation of the contact, which takes the strain. The learned potential PET-MAD chose each cell's endings and arrangement. Our DFT code then relaxed all but the semiconductor's middle in r²SCAN (PAW, 480 eV). A barrier joins r²SCAN's Fermi level to the bulk's HSE06 band edges through the electrostatic potential in that middle, with spin–orbit coupling in the valence edge. It is the named face's, and the interface energy is the mean of that face's and the opposite one's. The interface energy is against the bulk semiconductor and the strained contact, whose strain energy is the learned potential's, at the chemical potentials given, which are in the middle of any range that is left free, and against the pure element for any added atoms. That with no reservoir has each cell at the potentials that favour it least, of those that the two crystals allow. A relaxation has settled once its forces are under 0.12 eV/Å and the next step promises under 0.03 eV, or once they are under 0.35 eV/Å and two steps have gained under 0.03 eV.", "check_against_measurements": {"summary": "This method failed its comparison with measurements on such contacts. Against 8 published barriers of cleanly laid or reacted contacts on bare 6H-SiC, it was 0.39 eV off (root mean square), and 0.18 eV too high on average. Seven more, on oxygen-covered 3C-SiC, were 0.71 eV too low. Over all 15, the difference between two contacts was 0.51 eV off, which is worse than the 0.41 eV of predicting none, and had the right sign in only 12 of 23 pairs that differ by 0.2 eV or more. Most compounds, and interface energies, are unchecked. The calculated gaps are 0.11 to 0.14 eV under the measured ones in Hara's thesis (Kyoto University). So these values are this method's, and aren't known to be a real contact's.", "properties": {}}, "notes": ["with one cell, the barrier is that of the arrangement found, and another search could give a different one", "on this polar face the barrier is rough, as the potential's slope in the semiconductor's middle is followed in a straight line to the face", "every interface is clean and at 0 K; the search lets the outer 3 to 4 Å of each crystal mix, which for a reactive metal can take up most or all of the contact, as that may be only 11 Å thick", "the search is short and can miss the lowest arrangement, and the barriers have no image lowering or band bending", "the k-mesh is shifted to leave out the zone's centre, so states at a band's very edge aren't sampled; a negative barrier means that the Fermi level lies in the band, and its size is rough", "VASP supplied the band edges' small steps from the k-mesh to the true extrema, and the spin–orbit shift", "the search could add or remove outer atoms, so the element that meets the contact needn't be the one that usually ends this face"], "electron_barrier_eV": 1.05, "hole_barrier_eV": 1.86, "hse06_band_gap_eV": 2.91, "interface_energy_J_per_m2": 1.59, "interface_energy_with_no_reservoir_J_per_m2": 1.73, "values_are": "means over the cells", "cells_without_a_result": 0, "barrier_standard_error_eV": 0.27, "barrier_standard_error_is": "from the 0.27 eV by which such a contact's cells usually scatter", "chemical_potentials_against_the_elements_eV": {"Si": -0.36, "C": -0.36, "Au": -0.34, "Ga": -0.17}, "cells": [{"contact_face": "(111)", "contact_strains_percent": [-5.6, -5.6], "area_angstrom2": 57.4, "formula": "C63Au12Ga30Si63", "electron_barrier_eV": 1.05, "hole_barrier_eV": 1.86, "interface_energy_J_per_m2": 1.59, "rough_electron_barrier_at_the_opposite_face_eV": 2.06, "k_mesh": [4, 4, 1], "largest_force_eV_per_angstrom": 0.058, "relaxation_settled": true, "thickest_mixed_layer_angstrom": 0.0, "contact_atoms": 42, "contact_atoms_over_3.6_angstrom_from_the_semiconductors": 28, "structure_from_the_learned_potential": {"lattice_angstrom": [[-1.538, 7.993, 0.0], [-6.153, -5.329, 0.0], [-1.587, -5.179, 36.369]], "species": ["Au", "Au", "Ga", "Au", "Au", "Ga", "Ga", "Ga", "Ga", "Ga", "Ga", "Ga", "C", "C", "C", "C", "C", "C", "C", "Si", "Si", "Si", "Si", "Si", "Si", "Si", "C", "C", "C", "C", "C", "C", "C", "Si", "Si", "Si", "Si", "Si", "Si", "Si", "C", "C", "C", "C", "C", "C", "C", "Si", "Si", "Si", "Si", "Si", "Si", "Si", "C", "C", "C", "C", "C", "C", "C", "Si", "Si", "Si", "Si", "Si", "Si", "Si", "C", "C", "C", "C", "C", "C", "C", "Si", "Si", "Si", "Si", "Si", "Si", "Si", "C", "C", "C", "C", "C", "C", "C", "Si", "Si", "Si", "Si", "Si", "Si", "Si", "C", "C", "C", "C", "C", "C", "C", "Si", "Si", "Si", "Si", "Si", "Si", "Si", "C", "C", "C", "C", "C", "C", "C", "Si", "Si", "Si", "Si", "Si", "Si", "Si", "C", "C", "C", "C", "C", "C", "C", "Si", "Si", "Si", "Si", "Si", "Si", "Si", "Ga", "Ga", "Ga", "Ga", "Ga", "Ga", "Au", "Au", "Au", "Au", "Ga", "Ga", "Ga", "Ga", "Ga", "Ga", "Ga", "Ga", "Au", "Au", "Au", "Au", "Ga", "Ga", "Ga", "Ga", "Ga", "Ga", "Ga", "Ga"], "cartesian_positions_angstrom": [[-2.143, 3.702, -14.754], [-4.555, -2.881, -14.289], [-3.339, 1.418, -14.34], [-1.569, -0.608, -14.269], [-5.912, -0.212, -14.01], [-1.395, 6.472, -12.439], [-2.826, -2.081, -12.46], [-6.299, -2.092, -12.375], [-1.416, 1.029, -12.302], [-6.14, 3.465, -12.331], [-3.186, 3.54, -12.356], [-4.755, 1.27, -12.298], [-3.066, -1.784, -10.437], [-1.536, 6.224, -10.41], [-6.156, -1.788, -10.391], [-1.547, 0.877, -10.32], [-4.626, 0.899, -10.349], [-3.073, 3.537, -10.34], [-6.16, 3.575, -10.309], [-4.611, -0.896, -9.839], [-1.534, 4.444, -9.807], [-1.541, -0.9, -9.796], [-4.614, 4.445, -9.767], [-3.08, 1.768, -9.752], [-6.159, -3.551, -9.737], [-6.164, 1.788, -9.748], [-4.612, -0.894, -7.907], [-1.539, -0.896, -7.883], [-1.535, 4.443, -7.889], [-4.612, 4.444, -7.865], [-6.16, 1.776, -7.857], [-6.159, -3.55, -7.848], [-3.082, 1.776, -7.857], [-3.08, -0.008, -7.253], [-6.149, -0.006, -7.254], [-3.072, 5.328, -7.246], [-4.614, -2.661, -7.244], [-0.008, -0.002, -7.236], [-1.544, 2.669, -7.238], [-4.619, 2.666, -7.236], [-4.615, -2.662, -5.343], [-6.152, -0.004, -5.349], [-3.079, -0.002, -5.348], [-4.618, 2.665, -5.339], [-0.005, -0.002, -5.339], [-1.541, 2.667, -5.34], [-3.075, 5.328, -5.344], [-6.154, -3.552, -4.724], [-1.538, 4.441, -4.722], [-4.615, -0.889, -4.723], [-6.155, 1.774, -4.724], [-1.541, -0.89, -4.723], [-3.078, 1.776, -4.724], [-4.615, 4.442, -4.723], [-6.153, -3.553, -2.831], [-1.538, 4.441, -2.831], [-4.615, -0.888, -2.831], [-6.153, 1.776, -2.831], [-1.538, -0.888, -2.831], [-3.077, 1.776, -2.831], [-4.615, 4.441, -2.831], [-1.538, 0.888, -2.204], [-3.077, 3.553, -2.204], [-6.153, -1.776, -2.204], [-1.538, 6.217, -2.204], [-3.077, -1.776, -2.204], [-4.615, 0.888, -2.204], [-6.153, 3.553, -2.204], [-1.538, 0.888, -0.317], [-3.077, 3.553, -0.317], [-6.153, -1.776, -0.317], [-1.538, 6.217, -0.317], [-3.077, -1.776, -0.317], [-4.615, 0.888, -0.317], [-6.153, 3.553, -0.317], [-4.615, -2.664, 0.314], [-6.153, 0.0, 0.314], [-3.077, 0.0, 0.314], [-4.615, 2.664, 0.314], [0.0, 0.0, 0.314], [-1.538, 2.664, 0.314], [-3.077, 5.329, 0.314], [-4.615, -2.664, 2.206], [-6.153, 0.0, 2.206], [-3.077, 0.0, 2.206], [-4.615, 2.664, 2.206], [0.0, 0.0, 2.206], [-1.538, 2.664, 2.206], [-3.077, 5.329, 2.206], [-1.538, 0.888, 2.831], [-3.077, 3.553, 2.831], [-6.153, -1.776, 2.831], [-1.538, 6.217, 2.831], [-3.077, -1.776, 2.831], [-4.615, 0.888, 2.831], [-6.153, 3.553, 2.831], [-1.538, 0.889, 4.722], [-3.075, 3.553, 4.725], [-6.153, -1.776, 4.723], [-1.539, 6.218, 4.722], [-3.077, -1.775, 4.722], [-4.616, 0.888, 4.725], [-6.154, 3.555, 4.725], [-6.155, -3.55, 5.349], [-1.536, 4.442, 5.349], [-4.616, -0.89, 5.349], [-6.155, 1.777, 5.346], [-1.538, -0.887, 5.342], [-3.076, 1.776, 5.346], [-4.614, 4.443, 5.346], [-1.538, -0.887, 7.232], [-6.156, 1.78, 7.241], [-4.612, 4.445, 7.24], [-3.077, 1.775, 7.242], [-1.532, 4.446, 7.246], [-6.16, -3.547, 7.247], [-4.615, -0.894, 7.245], [-4.616, 2.667, 7.855], [-3.076, -0.007, 7.86], [-3.07, 5.335, 7.861], [-0.007, 0.005, 7.861], [-1.546, 2.673, 7.876], [-6.144, 0.005, 7.875], [-4.616, -2.672, 7.875], [-4.617, 2.668, 9.747], [-3.061, 5.343, 9.759], [-0.019, 0.012, 9.758], [-3.078, -0.02, 9.757], [-6.125, 0.016, 9.782], [-1.567, 2.685, 9.784], [-4.617, -2.695, 9.783], [-6.158, 1.816, 10.387], [-3.11, 1.755, 10.378], [-4.58, 4.428, 10.39], [-1.539, -0.884, 10.389], [-4.607, -0.923, 10.423], [-1.513, 4.472, 10.421], [-6.19, -3.54, 10.419], [-6.452, 2.188, 12.797], [-3.316, 1.296, 12.777], [-4.085, 4.507, 12.802], [-4.248, -1.323, 12.839], [-1.376, 4.978, 12.824], [-0.525, 1.668, 12.825], [-1.549, -0.86, 12.856], [-2.264, 3.078, 14.31], [-4.611, -3.556, 14.355], [-5.424, 0.393, 14.359], [-2.999, 0.723, 15.347], [-6.148, -1.822, 15.457], [-3.801, 4.849, 15.482], [-7.033, 2.195, 15.431], [-4.601, -3.631, 17.022], [-1.541, -1.016, 16.616], [-5.413, 0.426, 17.012], [-2.286, 2.994, 16.952], [-7.044, 2.185, 18.124], [-3.816, 4.708, 18.171], [-6.154, -1.85, 18.124], [-2.994, 0.743, 17.992], [-3.79, -1.449, 19.052], [-0.779, 1.297, 19.428], [-4.648, 2.454, 19.15], [-1.549, 5.248, 19.197], [-6.985, 2.032, 20.73], [-3.718, 4.47, 20.88], [-6.226, -1.794, 20.787], [-3.069, 0.846, 20.637]]}, "structure_relaxed_in_r2scan": {"lattice_angstrom": [[-1.538, 7.993, 0.0], [-6.153, -5.329, 0.0], [-1.656, -5.114, 36.376]], "species": ["Au", "Au", "Ga", "Au", "Au", "Ga", "Ga", "Ga", "Ga", "Ga", "Ga", "Ga", "C", "C", "C", "C", "C", "C", "C", "Si", "Si", "Si", "Si", "Si", "Si", "Si", "C", "C", "C", "C", "C", "C", "C", "Si", "Si", "Si", "Si", "Si", "Si", "Si", "C", "C", "C", "C", "C", "C", "C", "Si", "Si", "Si", "Si", "Si", "Si", "Si", "C", "C", "C", "C", "C", "C", "C", "Si", "Si", "Si", "Si", "Si", "Si", "Si", "C", "C", "C", "C", "C", "C", "C", "Si", "Si", "Si", "Si", "Si", "Si", "Si", "C", "C", "C", "C", "C", "C", "C", "Si", "Si", "Si", "Si", "Si", "Si", "Si", "C", "C", "C", "C", "C", "C", "C", "Si", "Si", "Si", "Si", "Si", "Si", "Si", "C", "C", "C", "C", "C", "C", "C", "Si", "Si", "Si", "Si", "Si", "Si", "Si", "C", "C", "C", "C", "C", "C", "C", "Si", "Si", "Si", "Si", "Si", "Si", "Si", "Ga", "Ga", "Ga", "Ga", "Ga", "Ga", "Au", "Au", "Au", "Au", "Ga", "Ga", "Ga", "Ga", "Ga", "Ga", "Ga", "Ga", "Au", "Au", "Au", "Au", "Ga", "Ga", "Ga", "Ga", "Ga", "Ga", "Ga", "Ga"], "cartesian_positions_angstrom": [[-2.149, 3.727, -14.704], [-4.488, -2.893, -14.275], [-3.337, 1.402, -14.29], [-1.535, -0.587, -14.251], [-5.899, -0.216, -14.008], [-1.398, 6.431, -12.434], [-2.806, -2.091, -12.424], [-6.242, -2.082, -12.375], [-1.405, 1.056, -12.293], [-6.124, 3.45, -12.319], [-3.209, 3.524, -12.33], [-4.772, 1.266, -12.282], [-3.069, -1.778, -10.427], [-1.542, 6.225, -10.404], [-6.16, -1.784, -10.39], [-1.554, 0.882, -10.323], [-4.635, 0.905, -10.347], [-3.081, 3.539, -10.332], [-6.17, 3.577, -10.312], [-4.617, -0.888, -9.833], [-1.538, 4.445, -9.8], [-1.546, -0.897, -9.786], [-4.622, 4.448, -9.754], [-3.088, 1.771, -9.742], [-6.163, -3.545, -9.731], [-6.17, 1.789, -9.739], [-4.613, -0.892, -7.905], [-1.54, -0.895, -7.88], [-1.536, 4.444, -7.887], [-4.614, 4.448, -7.862], [-6.163, 1.779, -7.855], [-6.162, -3.548, -7.848], [-3.083, 1.775, -7.854], [-3.08, -0.008, -7.25], [-6.15, -0.005, -7.254], [-3.072, 5.329, -7.244], [-4.616, -2.658, -7.244], [-0.01, -0.001, -7.236], [-1.545, 2.671, -7.238], [-4.62, 2.668, -7.237], [-4.615, -2.662, -5.344], [-6.151, -0.003, -5.35], [-3.079, -0.003, -5.348], [-4.618, 2.666, -5.341], [-0.005, 0.0, -5.34], [-1.542, 2.668, -5.341], [-3.074, 5.328, -5.344], [-6.156, -3.551, -4.724], [-1.538, 4.442, -4.723], [-4.616, -0.889, -4.723], [-6.156, 1.775, -4.725], [-1.541, -0.889, -4.723], [-3.079, 1.776, -4.725], [-4.615, 4.443, -4.724], [-6.153, -3.553, -2.831], [-1.538, 4.441, -2.831], [-4.615, -0.888, -2.831], [-6.153, 1.776, -2.831], [-1.538, -0.888, -2.831], [-3.077, 1.776, -2.831], [-4.615, 4.441, -2.831], [-1.538, 0.888, -2.204], [-3.077, 3.553, -2.204], [-6.153, -1.776, -2.204], [-1.538, 6.217, -2.204], [-3.077, -1.776, -2.204], [-4.615, 0.888, -2.204], [-6.153, 3.553, -2.204], [-1.538, 0.888, -0.317], [-3.077, 3.553, -0.317], [-6.153, -1.776, -0.317], [-1.538, 6.217, -0.317], [-3.077, -1.776, -0.317], [-4.615, 0.888, -0.317], [-6.153, 3.553, -0.317], [-4.615, -2.664, 0.314], [-6.153, 0.0, 0.314], [-3.077, 0.0, 0.314], [-4.615, 2.664, 0.314], [0.0, 0.0, 0.314], [-1.538, 2.664, 0.314], [-3.077, 5.329, 0.314], [-4.615, -2.664, 2.206], [-6.153, 0.0, 2.206], [-3.077, 0.0, 2.206], [-4.615, 2.664, 2.206], [0.0, 0.0, 2.206], [-1.538, 2.664, 2.206], [-3.077, 5.329, 2.206], [-1.538, 0.888, 2.831], [-3.077, 3.553, 2.831], [-6.153, -1.776, 2.831], [-1.538, 6.217, 2.831], [-3.077, -1.776, 2.831], [-4.615, 0.888, 2.831], [-6.153, 3.553, 2.831], [-1.537, 0.888, 4.722], [-3.075, 3.551, 4.726], [-6.153, -1.778, 4.724], [-1.537, 6.215, 4.722], [-3.077, -1.778, 4.721], [-4.615, 0.885, 4.726], [-6.153, 3.552, 4.726], [-6.154, -3.552, 5.348], [-1.535, 4.439, 5.347], [-4.615, -0.894, 5.346], [-6.154, 1.774, 5.345], [-1.537, -0.89, 5.337], [-3.075, 1.773, 5.345], [-4.613, 4.44, 5.344], [-1.536, -0.892, 7.224], [-6.155, 1.776, 7.24], [-4.608, 4.438, 7.238], [-3.076, 1.767, 7.239], [-1.53, 4.44, 7.245], [-6.158, -3.553, 7.246], [-4.613, -0.902, 7.242], [-4.612, 2.662, 7.856], [-3.074, -0.017, 7.857], [-3.067, 5.331, 7.859], [-0.008, -0.001, 7.86], [-1.546, 2.665, 7.876], [-6.14, 0.001, 7.873], [-4.612, -2.682, 7.876], [-4.612, 2.662, 9.748], [-3.057, 5.337, 9.761], [-0.018, 0.005, 9.762], [-3.076, -0.031, 9.758], [-6.123, 0.013, 9.783], [-1.564, 2.672, 9.792], [-4.61, -2.704, 9.786], [-6.155, 1.815, 10.39], [-3.111, 1.741, 10.382], [-4.573, 4.42, 10.403], [-1.538, -0.893, 10.372], [-4.608, -0.932, 10.414], [-1.509, 4.463, 10.41], [-6.183, -3.548, 10.422], [-6.433, 2.154, 12.788], [-3.274, 1.31, 12.772], [-4.104, 4.529, 12.8], [-4.256, -1.305, 12.821], [-1.413, 4.966, 12.795], [-0.478, 1.657, 12.824], [-1.543, -0.869, 12.859], [-2.219, 3.069, 14.295], [-4.593, -3.58, 14.39], [-5.422, 0.383, 14.362], [-2.972, 0.717, 15.324], [-6.138, -1.83, 15.478], [-3.794, 4.797, 15.469], [-7.038, 2.171, 15.451], [-4.615, -3.606, 17.043], [-1.529, -1.068, 16.629], [-5.458, 0.432, 17.027], [-2.316, 2.996, 16.94], [-7.052, 2.237, 18.174], [-3.809, 4.772, 18.196], [-6.21, -1.833, 18.11], [-2.978, 0.721, 17.928], [-3.84, -1.392, 19.095], [-0.79, 1.354, 19.562], [-4.615, 2.461, 19.065], [-1.529, 5.284, 19.294], [-6.988, 2.091, 20.766], [-3.754, 4.545, 20.873], [-6.245, -1.764, 20.787], [-3.114, 0.9, 20.627]]}}], "notes_on_the_results": {"notes": ["the search could add or remove atoms at the chemical potentials given, as if from a reservoir, and the interface energy includes what that gained; had the two crystals been their only source, with pure elements left over, the same cells would give 1.73 J/m², or less if those elements reacted in turn"]}, "run_times": ["structure search with the learned potential PET-MAD (168 atoms): 1,039 s on 16 vCPUs (AMD EPYC).", "r²SCAN relaxation in our DFT code (168 atoms): 135 s on 16 vCPUs (Intel Xeon).", "r²SCAN single point in our DFT code (168 atoms): 548 s on 16 vCPUs (AMD EPYC)."]}